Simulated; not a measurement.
{"formula": "CuCoMn4S8", "space_group": "F-43m", "property": "electric field gradients and quadrupole couplings", "method": {"name": "r²SCAN", "program": "dft", "known_error": "In our tests on 74 crystals, none a known magnet or with a U, 83 quadrupole couplings lay typically 10% from the measured ones, but small ones can be far off, and in four salts with nearly degenerate d orbitals Fe's Mössbauer splittings were mostly 1.6 to 3 times too large."}, "notes": ["The gradients are for atoms at rest. Vzz is the tensor's principal value of largest size. A coupling is the size of eQVzz/h, for the isotope's tabulated quadrupole moment Q (Stone, IAEA, INDC(NDS)-0833, 2021). A site's number counts its element's sites in the structure's order.", "The gradients are those of the magnetic state, whose order, uneven filling of the orbitals or slight distortion can give a site a gradient or an asymmetry that the structure's symmetry forbids. Where it makes a site's atoms differ, the largest is given. An NQR line leaves out the hyperfine field of that order, which would split it.", "The remaining notes are on the crystal's structure and ground state.", "Without a U, r²SCAN can turn an insulating sulfide or selenide with moments into a metal, as r²SCAN did GaV₄S₈ in our tests, though most such metals had no gap in HSE06 either.", "r²SCAN can give a metal moments that are too large, or that the real one lacks, and can choose the wrong order."], "caution": "Some of these results are doubtful; see the notes after them.", "values": {"sites": {"Cu": {"Vzz_1e21_V_per_m2": 0.0}, "Co": {"Vzz_1e21_V_per_m2": 0.0}, "Mn": {"Vzz_1e21_V_per_m2": -0.14, "asymmetry": 0.0, "Vzz_axis": "along ⟨111⟩", "isotope": "55Mn", "quadrupole_coupling_size_MHz": 1.09, "highest_NQR_line_MHz": 0.328}, "S1": {"Vzz_1e21_V_per_m2": 0.13, "asymmetry": 0.0, "isotope": "33S", "quadrupole_coupling_size_MHz": 0.223, "highest_NQR_line_MHz": 0.111}, "S2": {"Vzz_1e21_V_per_m2": 1.08, "asymmetry": 0.0, "isotope": "33S", "quadrupole_coupling_size_MHz": 1.81, "highest_NQR_line_MHz": 0.907}}}, "structure": {"cell": {"a": 9.899}, "sites": [["Cu", "4a", 0, 0, 0], ["Co", "4c", 0.25, 0.25, 0.25], ["Mn", "16e", 0.6254, 0.6254, 0.6254], ["S", "16e", 0.38, 0.38, 0.38], ["S", "16e", 0.8687, 0.8687, 0.8687]], "relaxed_in": "r²SCAN", "starting_structure": "a calculated one, made by putting other elements into a structure from the Materials Project or the Crystallography Open Database and relaxing it with the learned potential PET-OMat"}, "ground_state": {"method": "r²SCAN", "program": "dft", "energy_above_hull_meV_per_atom": 5, "magnetic_order": "ferrimagnetic"}, "notes_on_the_results": {"notes": ["Among the atoms of Mn, Vzz lies along 4 different directions.", "By Löwdin's projections, Mn's d orbitals hold 5.36 electrons, and dxy + dx²−y² − (dxz + dyz)/2 − dz² is −0.02, with z along the axis of Vzz. These counts move charge from anions to cations, so they compare only between sites with like neighbours, and to about 0.03 electron. A positive imbalance makes Vzz more positive, but uneven p orbitals, which aren't counted, often outweigh it.", "At S1 and S2, a coarser mesh of k-points may change the gradient by up to a quarter, or by 0.04 × 10²¹ V/m² where it is small."]}, "run_times": {"this_property": ["r²SCAN single point with electric field gradients (14 atoms, 9×9×9 k-mesh, spin-polarised): 38 s on 16 vCPUs (AMD EPYC).", "r²SCAN single point with electric field gradients (14 atoms, 7×7×7 k-mesh, spin-polarised): 67 s on 4 vCPUs (AMD EPYC).", "r²SCAN single point (14 atoms, 7×7×7 k-mesh, spin-polarised): 80 s on 4 vCPUs (AMD EPYC).", "Together these used 20 vCPU-minutes."]}}